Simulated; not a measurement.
{"material": "amorphous Al₀.₈Zn₀.₂O₁.₄ on GaN", "family": "amorphous insulators on GaN and silicon carbide", "design": {"channel": "GaN", "host": "Al", "guest": "Zn", "share": 0.2, "nitrogen": 0}, "what": "one periodic stack of amorphous Al₀.₈Zn₀.₂O₁.₄ and GaN(0001), with two interfaces", "formula": "Al44Ga120Zn11H18N120O86", "method": "Quenched from the melt with the learned potential PET-MAD, and partly relaxed in r²SCAN with the channel's inner planes held. The barriers use this stack's line-up, HSE06 edges for the channel, and dielectric-dependent PBE0 edges for the vibrating glass. The channel is two mirrored halves, whose backs are capped with hydrogen and face each other across a gap.", "check_against_measurements": {"summary": "Barriers for holes were compared with 18 photoemission values from three groups, mostly of simple oxides on GaN. A change of insulator within one group's values was 0.63 eV off, against 1.03 eV for predicting no change, but among the metal oxides alone it was hardly better than predicting no change. Barriers for electrons failed the same check (1.6 eV off, no better than no change), and oxynitrides, the interface's own dipole and the other properties are unchecked.", "properties": {"barrier for holes": {"bar": "missed, with an error in a change of 0.63 eV, where 0.5 was allowed and predicting no change gives 1.03", "least_change_taken_as_resolved": "0.65 eV"}}, "failed": {"barrier for electrons": "an error in a change of 1.63 eV, against a bar of 0.50 and 1.60 for predicting no change"}}, "known_limit": "Against 12 measured cases on GaN and SiC, ten of this method's conduction edges were within about 0.8 eV, as often high as low. MgO's was about 3 eV too low, and that of an oxide of Al and Ti 1.5 eV too high. So a change in the barrier for electrons between insulators was no better than predicting none.", "caveats": ["By our own rule, a cell is partly crystallised if its cations' strongest Bragg peak is over half a perfect crystal's. Glassy ones have 0.15 to 0.4 of it, and some lie between.", "The hybrid's gaps of these glasses can miss those of real films by about 2 eV either way. Silica's is 9.9 eV against a measured 8.9 (Afanas'ev and Stesmans, 2000), and MgO's barriers on GaN are 2.3 eV for holes and 0.1 for electrons, against a measured 1.2 and 2.8 (Supardan and colleagues, 2019)."], "against_photoemission": "This very pair wasn't compared. In the check's Al₂O₃ on GaN, the insulator's conduction edge over the channel's valence edge is 0.13 eV above the median of 3 series of measurements (whose values span 0.8 eV), and the barrier for holes is within 0.1 eV of the median of 2 series of measurements (whose values span 0.8 eV). This design may miss by another amount.", "quench_ps": 13.8, "partly_crystallised": false, "strongest_bragg_peak_of_the_cations": 0.236, "barriers_ev": {"electrons": 2.454, "holes": 0.845}, "r2scan_gap_at_one_k_point_ev": 1.525, "largest_force_left_ev_angstrom": 0.102, "structure_from_learned_potential": {"lattice_angstrom": [[9.567, 5.524, 0.0], [-9.567, 5.524, 0.0], [0.0, 0.0, 45.844]], "sites_fractional": [["Ga", 0.9956, 0.4961, 0.6124], ["Ga", 0.1719, 0.8367, 0.6102], ["Ga", 0.9995, 0.9981, 0.6119], ["Ga", 0.1691, 0.3357, 0.6093], ["Ga", 0.3277, 0.6664, 0.613], ["Ga", 0.3353, 0.1686, 0.6108], ["Ga", 0.5, 0.5019, 0.6108], ["Ga", 0.665, 0.8317, 0.6122], ["Ga", 0.5071, 0.0055, 0.6111], ["Ga", 0.6639, 0.3342, 0.6123], ["Ga", 0.8402, 0.6671, 0.6117], ["Ga", 0.8358, 0.1678, 0.6107], ["N", 0.1616, 0.6634, 0.5985], ["N", 0.3384, 0.0029, 0.5973], ["N", 0.1657, 0.1651, 0.5982], ["N", 0.3355, 0.5054, 0.5973], ["N", 0.4981, 0.8319, 0.5988], ["N", 0.5009, 0.3355, 0.5971], ["N", 0.6717, 0.6679, 0.599], ["N", 0.8323, 0.9982, 0.5982], ["N", 0.6721, 0.1731, 0.5975], ["N", 0.8318, 0.4976, 0.5979], ["N", 0.0032, 0.8345, 0.5973], ["N", 0.0005, 0.3347, 0.597], ["Ga", 0.1658, 0.6656, 0.5555], ["Ga", 0.3342, 0.0004, 0.555], ["Ga", 0.1665, 0.1659, 0.5552], ["Ga", 0.334, 0.5014, 0.555], ["Ga", 0.4995, 0.8329, 0.5557], ["Ga", 0.5007, 0.3336, 0.5549], ["Ga", 0.6676, 0.6669, 0.5556], ["Ga", 0.8332, 0.9996, 0.5554], ["Ga", 0.6676, 0.1682, 0.5551], ["Ga", 0.8332, 0.4994, 0.5554], ["Ga", 0.0002, 0.8335, 0.555], ["Ga", 0.9997, 0.3337, 0.5548], ["N", 0.0, 0.5, 0.5414], ["N", 0.1667, 0.8333, 0.5414], ["N", 0.0, 0.0, 0.5414], ["N", 0.1667, 0.3333, 0.5414], ["N", 0.3333, 0.6667, 0.5414], ["N", 0.3333, 0.1667, 0.5414], ["N", 0.5, 0.5, 0.5414], ["N", 0.6667, 0.8333, 0.5414], ["N", 0.5, 0.0, 0.5414], ["N", 0.6667, 0.3333, 0.5414], ["N", 0.8333, 0.6667, 0.5414], ["N", 0.8333, 0.1667, 0.5414], ["Ga", 0.0, 0.5, 0.4987], ["Ga", 0.1667, 0.8333, 0.4987], ["Ga", 0.0, 0.0, 0.4987], ["Ga", 0.1667, 0.3333, 0.4987], ["Ga", 0.3333, 0.6667, 0.4987], ["Ga", 0.3333, 0.1667, 0.4987], ["Ga", 0.5, 0.5, 0.4987], ["Ga", 0.6667, 0.8333, 0.4987], ["Ga", 0.5, 0.0, 0.4987], ["Ga", 0.6667, 0.3333, 0.4987], ["Ga", 0.8333, 0.6667, 0.4987], ["Ga", 0.8333, 0.1667, 0.4987], ["N", 0.1667, 0.6667, 0.4848], ["N", 0.3333, 1.0, 0.4848], ["N", 0.1667, 0.1667, 0.4848], ["N", 0.3333, 0.5, 0.4848], ["N", 0.5, 0.8333, 0.4848], ["N", 0.5, 0.3333, 0.4848], ["N", 0.6667, 0.6667, 0.4848], ["N", 0.8333, 1.0, 0.4848], ["N", 0.6667, 0.1667, 0.4848], ["N", 0.8333, 0.5, 0.4848], ["N", 0.0, 0.8333, 0.4848], ["N", 1.0, 0.3333, 0.4848], ["Ga", 0.1667, 0.6667, 0.4421], ["Ga", 0.3333, 1.0, 0.4421], ["Ga", 0.1667, 0.1667, 0.4421], ["Ga", 0.3333, 0.5, 0.4421], ["Ga", 0.5, 0.8333, 0.4421], ["Ga", 0.5, 0.3333, 0.4421], ["Ga", 0.6667, 0.6667, 0.4421], ["Ga", 0.8333, 1.0, 0.4421], ["Ga", 0.6667, 0.1667, 0.4421], ["Ga", 0.8333, 0.5, 0.4421], ["Ga", 0.0, 0.8333, 0.4421], ["Ga", 1.0, 0.3333, 0.4421], ["N", 0.0, 0.5, 0.4281], ["N", 0.1667, 0.8333, 0.4281], ["N", 0.0, 0.0, 0.4281], ["N", 0.1667, 0.3333, 0.4281], ["N", 0.3333, 0.6667, 0.4281], ["N", 0.3333, 0.1667, 0.4281], ["N", 0.5, 0.5, 0.4281], ["N", 0.6667, 0.8333, 0.4281], ["N", 0.5, 0.0, 0.4281], ["N", 0.6667, 0.3333, 0.4281], ["N", 0.8333, 0.6667, 0.4281], ["N", 0.8333, 0.1667, 0.4281], ["Ga", 0.0, 0.5, 0.3854], ["Ga", 0.1667, 0.8333, 0.3854], ["Ga", 0.0, 0.0, 0.3854], ["Ga", 0.1667, 0.3333, 0.3854], ["Ga", 0.3333, 0.6667, 0.3854], ["Ga", 0.3333, 0.1667, 0.3854], ["Ga", 0.5, 0.5, 0.3854], ["Ga", 0.6667, 0.8333, 0.3854], ["Ga", 0.5, 0.0, 0.3854], ["Ga", 0.6667, 0.3333, 0.3854], ["Ga", 0.8333, 0.6667, 0.3854], ["Ga", 0.8333, 0.1667, 0.3854], ["N", 0.1667, 0.6667, 0.3714], ["N", 0.3333, 1.0, 0.3714], ["N", 0.1667, 0.1667, 0.3714], ["N", 0.3333, 0.5, 0.3714], ["N", 0.5, 0.8333, 0.3714], ["N", 0.5, 0.3333, 0.3714], ["N", 0.6667, 0.6667, 0.3714], ["N", 0.8333, 1.0, 0.3714], ["N", 0.6667, 0.1667, 0.3714], ["N", 0.8333, 0.5, 0.3714], ["N", 0.0, 0.8333, 0.3714], ["N", 1.0, 0.3333, 0.3714], ["H", 0.3333, 1.0, 0.3492], ["H", 0.1667, 0.1667, 0.3492], ["H", 0.3333, 0.5, 0.3492], ["H", 0.5, 0.8333, 0.3492], ["H", 0.6667, 0.6667, 0.3492], ["H", 0.6667, 0.1667, 0.3492], ["H", 0.8333, 0.5, 0.3492], ["H", 0.0, 0.8333, 0.3492], ["H", 1.0, 0.3333, 0.3492], ["Ga", 0.9987, 0.4968, 0.0018], ["Ga", 0.1565, 0.828, 0.0017], ["Ga", 0.9936, 0.998, 0.0001], ["Ga", 0.17, 0.3317, 0.0032], ["Ga", 0.3301, 0.6679, 0.0019], ["Ga", 0.335, 0.1647, 0.9997], ["Ga", 0.4983, 0.4997, 0.0027], ["Ga", 0.6651, 0.8419, 0.0008], ["Ga", 0.4969, 0.9984, 0.9979], ["Ga", 0.6643, 0.3306, 0.9998], ["Ga", 0.8226, 0.6629, 0.9994], ["Ga", 0.8328, 0.1658, 0.9998], ["N", 0.1623, 0.6654, 0.0153], ["N", 0.3279, 0.9955, 0.0129], ["N", 0.1655, 0.1605, 0.0137], ["N", 0.332, 0.5022, 0.0152], ["N", 0.4962, 0.8342, 0.0146], ["N", 0.4978, 0.3307, 0.015], ["N", 0.663, 0.6714, 0.0139], ["N", 0.8335, 0.0024, 0.015], ["N", 0.6646, 0.1616, 0.0134], ["N", 0.8323, 0.5014, 0.0133], ["N", 0.9911, 0.8304, 0.0139], ["N", 0.9997, 0.3308, 0.0147], ["Ga", 0.1663, 0.6665, 0.0574], ["Ga", 0.3335, 0.9996, 0.0562], ["Ga", 0.1667, 0.165, 0.0568], ["Ga", 0.3335, 0.5008, 0.0576], ["Ga", 0.5, 0.8342, 0.0568], ["Ga", 0.4999, 0.3323, 0.0571], ["Ga", 0.6669, 0.668, 0.0568], ["Ga", 0.8336, 0.0007, 0.057], ["Ga", 0.6663, 0.1654, 0.0561], ["Ga", 0.833, 0.5004, 0.0565], ["Ga", 0.9986, 0.833, 0.0567], ["Ga", 0.9992, 0.3324, 0.0572], ["N", 0.0, 0.5, 0.0706], ["N", 0.1667, 0.8333, 0.0706], ["N", 0.0, 0.0, 0.0706], ["N", 0.1667, 0.3333, 0.0706], ["N", 0.3333, 0.6667, 0.0706], ["N", 0.3333, 0.1667, 0.0706], ["N", 0.5, 0.5, 0.0706], ["N", 0.6667, 0.8333, 0.0706], ["N", 0.5, 0.0, 0.0706], ["N", 0.6667, 0.3333, 0.0706], ["N", 0.8333, 0.6667, 0.0706], ["N", 0.8333, 0.1667, 0.0706], ["Ga", 0.0, 0.5, 0.1133], ["Ga", 0.1667, 0.8333, 0.1133], ["Ga", 0.0, 0.0, 0.1133], ["Ga", 0.1667, 0.3333, 0.1133], ["Ga", 0.3333, 0.6667, 0.1133], ["Ga", 0.3333, 0.1667, 0.1133], ["Ga", 0.5, 0.5, 0.1133], ["Ga", 0.6667, 0.8333, 0.1133], ["Ga", 0.5, 0.0, 0.1133], ["Ga", 0.6667, 0.3333, 0.1133], ["Ga", 0.8333, 0.6667, 0.1133], ["Ga", 0.8333, 0.1667, 0.1133], ["N", 0.1667, 0.6667, 0.1273], ["N", 0.3333, 1.0, 0.1273], ["N", 0.1667, 0.1667, 0.1273], ["N", 0.3333, 0.5, 0.1273], ["N", 0.5, 0.8333, 0.1273], ["N", 0.5, 0.3333, 0.1273], ["N", 0.6667, 0.6667, 0.1273], ["N", 0.8333, 1.0, 0.1273], ["N", 0.6667, 0.1667, 0.1273], ["N", 0.8333, 0.5, 0.1273], ["N", 0.0, 0.8333, 0.1273], ["N", 1.0, 0.3333, 0.1273], ["Ga", 0.1667, 0.6667, 0.17], ["Ga", 0.3333, 1.0, 0.17], ["Ga", 0.1667, 0.1667, 0.17], ["Ga", 0.3333, 0.5, 0.17], ["Ga", 0.5, 0.8333, 0.17], ["Ga", 0.5, 0.3333, 0.17], ["Ga", 0.6667, 0.6667, 0.17], ["Ga", 0.8333, 1.0, 0.17], ["Ga", 0.6667, 0.1667, 0.17], ["Ga", 0.8333, 0.5, 0.17], ["Ga", 0.0, 0.8333, 0.17], ["Ga", 1.0, 0.3333, 0.17], ["N", 0.0, 0.5, 0.1839], ["N", 0.1667, 0.8333, 0.1839], ["N", 0.0, 0.0, 0.1839], ["N", 0.1667, 0.3333, 0.1839], ["N", 0.3333, 0.6667, 0.1839], ["N", 0.3333, 0.1667, 0.1839], ["N", 0.5, 0.5, 0.1839], ["N", 0.6667, 0.8333, 0.1839], ["N", 0.5, 0.0, 0.1839], ["N", 0.6667, 0.3333, 0.1839], ["N", 0.8333, 0.6667, 0.1839], ["N", 0.8333, 0.1667, 0.1839], ["Ga", 0.0, 0.5, 0.2266], ["Ga", 0.1667, 0.8333, 0.2266], ["Ga", 0.0, 0.0, 0.2266], ["Ga", 0.1667, 0.3333, 0.2266], ["Ga", 0.3333, 0.6667, 0.2266], ["Ga", 0.3333, 0.1667, 0.2266], ["Ga", 0.5, 0.5, 0.2266], ["Ga", 0.6667, 0.8333, 0.2266], ["Ga", 0.5, 0.0, 0.2266], ["Ga", 0.6667, 0.3333, 0.2266], ["Ga", 0.8333, 0.6667, 0.2266], ["Ga", 0.8333, 0.1667, 0.2266], ["N", 0.1667, 0.6667, 0.2406], ["N", 0.3333, 1.0, 0.2406], ["N", 0.1667, 0.1667, 0.2406], ["N", 0.3333, 0.5, 0.2406], ["N", 0.5, 0.8333, 0.2406], ["N", 0.5, 0.3333, 0.2406], ["N", 0.6667, 0.6667, 0.2406], ["N", 0.8333, 1.0, 0.2406], ["N", 0.6667, 0.1667, 0.2406], ["N", 0.8333, 0.5, 0.2406], ["N", 0.0, 0.8333, 0.2406], ["N", 1.0, 0.3333, 0.2406], ["H", 0.3333, 1.0, 0.2628], ["H", 0.1667, 0.1667, 0.2628], ["H", 0.3333, 0.5, 0.2628], ["H", 0.5, 0.8333, 0.2628], ["H", 0.6667, 0.6667, 0.2628], ["H", 0.6667, 0.1667, 0.2628], ["H", 0.8333, 0.5, 0.2628], ["H", 0.0, 0.8333, 0.2628], ["H", 1.0, 0.3333, 0.2628], ["O", 0.8045, 0.9098, 0.7726], ["Al", 0.288, 0.9393, 0.8337], ["O", 0.3449, 0.3738, 0.9108], ["O", 0.3494, 0.1781, 0.9579], ["Al", 0.296, 0.838, 0.8889], ["O", 0.1804, 0.7786, 0.8571], ["Al", 0.8279, 0.0086, 0.9422], ["O", 0.1064, 0.7907, 0.6973], ["O", 0.872, 0.6335, 0.863], ["Al", 0.9739, 0.2894, 0.7333], ["O", 0.8935, 0.1783, 0.9601], ["Al", 0.0165, 0.6354, 0.8502], ["O", 0.4138, 0.5933, 0.7043], ["O", 0.9954, 0.3663, 0.8094], ["O", 0.7685, 0.9927, 0.6991], ["O", 0.6604, 0.3735, 0.6538], ["Al", 0.026, 0.0267, 0.8377], ["O", 0.5631, 0.6948, 0.8033], ["O", 0.0942, 0.7761, 0.9621], ["Al", 0.0023, 0.7368, 0.7864], ["O", 0.2687, 0.9632, 0.9125], ["Al", 0.1756, 0.2932, 0.8946], ["Zn", 0.5832, 0.1064, 0.877], ["O", 0.478, 0.4835, 0.6506], ["O", 0.1799, 0.3305, 0.8571], ["Al", 0.0111, 0.4857, 0.7817], ["Al", 0.0032, 0.3241, 0.6656], ["Al", 0.4972, 0.5086, 0.7274], ["O", 0.4006, 0.8622, 0.692], ["Al", 0.6326, 0.6086, 0.9365], ["O", 0.4063, 0.9796, 0.8636], ["O", 0.8035, 0.4976, 0.7074], ["Al", 0.5456, 0.7389, 0.8911], ["Al", 0.3058, 0.7843, 0.7773], ["O", 0.9847, 0.7604, 0.7488], ["Al", 0.688, 0.3495, 0.9254], ["O", 0.5876, 0.4258, 0.7443], ["Al", 0.8285, 0.4944, 0.6696], ["O", 0.6651, 0.91, 0.9631], ["O", 0.7867, 0.9901, 0.9062], ["O", 0.651, 0.3571, 0.819], ["Al", 0.2614, 0.5557, 0.734], ["O", 0.9009, 0.0837, 0.8298], ["O", 0.8397, 0.4545, 0.7707], ["O", 0.536, 0.0448, 0.65], ["O", 0.4337, 0.1076, 0.7079], ["Al", 0.1171, 0.4288, 0.8375], ["O", 0.8897, 0.6584, 0.651], ["O", 0.0904, 0.4407, 0.7531], ["Al", 0.1242, 0.7427, 0.7334], ["Al", 0.5062, 0.462, 0.8887], ["Al", 0.3469, 0.3359, 0.9472], ["O", 0.4391, 0.3525, 0.7025], ["Zn", 0.1907, 0.255, 0.7559], ["Zn", 0.8099, 0.2184, 0.825], ["O", 0.2834, 0.544, 0.824], ["Zn", 0.3149, 0.4769, 0.6709], ["Al", 0.4501, 0.238, 0.7343], ["Al", 0.4139, 0.0811, 0.9351], ["O", 0.324, 0.7056, 0.9624], ["Al", 0.2261, 0.7392, 0.6793], ["O", 0.8573, 0.1729, 0.6511], ["Al", 0.4733, 0.2953, 0.8234], ["O", 0.3648, 0.1155, 0.8147], ["O", 0.4536, 0.3544, 0.8584], ["O", 0.8867, 0.9058, 0.8609], ["O", 0.0504, 0.492, 0.9625], ["Al", 0.3622, 0.4501, 0.8422], ["O", 0.1814, 0.6329, 0.7124], ["O", 0.294, 0.1584, 0.7564], ["O", 0.3616, 0.1853, 0.6505], ["O", 0.1489, 0.6586, 0.9102], ["O", 0.2922, 0.8836, 0.7477], ["O", 0.9951, 0.1689, 0.7549], ["Al", 0.7297, 0.3826, 0.7396], ["O", 0.7694, 0.1279, 0.7876], ["O", 0.6122, 0.8557, 0.8605], ["O", 0.1201, 0.668, 0.7721], ["O", 0.1476, 0.8851, 0.802], ["O", 0.5334, 0.6955, 0.931], ["O", 0.463, 0.9785, 0.9576], ["O", 0.3762, 0.8592, 0.8106], ["Al", 0.0173, 0.4821, 0.8994], ["O", 0.0374, 0.4922, 0.8616], ["Al", 0.9647, 0.8125, 0.9456], ["O", 0.0783, 0.3659, 0.9113], ["O", 0.6632, 0.833, 0.6531], ["Al", 0.781, 0.5027, 0.8034], ["O", 0.7571, 0.1508, 0.863], ["O", 0.4943, 0.483, 0.9631], ["O", 0.3329, 0.4416, 0.7476], ["O", 0.4371, 0.8239, 0.9057], ["O", 0.609, 0.4528, 0.9174], ["O", 0.1871, 0.8518, 0.6505], ["O", 0.9671, 0.5912, 0.8133], ["Al", 0.823, 0.9093, 0.6742], ["Zn", 0.3881, 0.5455, 0.7872], ["Al", 0.8499, 0.756, 0.8807], ["O", 0.8564, 0.4197, 0.9137], ["O", 0.1577, 0.3534, 0.6485], ["Al", 0.9082, 0.0776, 0.7885], ["O", 0.9856, 0.8338, 0.9083], ["O", 0.3617, 0.6789, 0.7614], ["O", 0.4464, 0.5731, 0.872], ["O", 0.9603, 0.4579, 0.6544], ["Al", 0.1382, 0.9929, 0.8943], ["O", 0.9766, 0.9541, 0.6517], ["O", 0.6458, 0.6818, 0.7417], ["Al", 0.7851, 1.0, 0.8665], ["O", 0.5542, 0.185, 0.9119], ["O", 0.7968, 0.6751, 0.9578], ["O", 0.8098, 0.6711, 0.7939], ["Zn", 0.6818, 0.0616, 0.6733], ["Zn", 0.8182, 0.6786, 0.7256], ["Zn", 0.4919, 0.7583, 0.6776], ["O", 0.6844, 0.6821, 0.8968], ["Al", 0.6804, 0.1341, 0.7575], ["Al", 0.0093, 0.8202, 0.6704], ["Al", 0.4883, 0.3434, 0.6666], ["Al", 0.1592, 0.6659, 0.9478], ["Zn", 0.7054, 0.8944, 0.7359], ["O", 0.869, 0.8054, 0.694], ["O", 0.5786, 0.212, 0.7544], ["O", 0.5789, 0.9705, 0.7414], ["Zn", 0.5009, 0.8007, 0.826], ["O", 0.0564, 0.3261, 0.7004], ["O", 0.0805, 0.0793, 0.8001], ["O", 0.1911, 0.3299, 0.9625], ["O", 0.1597, 0.0107, 0.8559], ["O", 0.3039, 0.6621, 0.6537], ["Zn", 0.3707, 0.0312, 0.6687], ["O", 0.3923, 0.3862, 0.8082], ["O", 0.8027, 0.2605, 0.7318], ["O", 0.9511, 0.9582, 0.9597], ["Al", 0.701, 0.7335, 0.7807], ["Al", 0.4879, 0.8246, 0.9431], ["Al", 0.2267, 0.0626, 0.7892], ["O", 0.113, 0.126, 0.9064], ["Al", 0.4345, 0.963, 0.7239], ["Al", 0.042, 0.3355, 0.9484], ["O", 0.6696, 0.3138, 0.962]]}, "structure_after_r2scan": {"lattice_angstrom": [[9.567, 5.524, 0.0], [-9.567, 5.524, 0.0], [0.0, 0.0, 45.844]], "sites_fractional": [["Ga", 0.9962, 0.4954, 0.6125], ["Ga", 0.1725, 0.8363, 0.6104], ["Ga", 0.9998, 0.9973, 0.6122], ["Ga", 0.17, 0.3356, 0.6093], ["Ga", 0.3282, 0.6658, 0.6133], ["Ga", 0.3363, 0.1684, 0.6111], ["Ga", 0.5002, 0.5012, 0.6112], ["Ga", 0.6656, 0.8309, 0.6123], ["Ga", 0.5079, 0.0056, 0.6114], ["Ga", 0.6646, 0.3344, 0.6125], ["Ga", 0.8414, 0.6666, 0.6118], ["Ga", 0.8362, 0.1674, 0.6109], ["N", 0.1623, 0.663, 0.5984], ["N", 0.3392, 0.0029, 0.5973], ["N", 0.1664, 0.1646, 0.5983], ["N", 0.3363, 0.5054, 0.5973], ["N", 0.4987, 0.8317, 0.5989], ["N", 0.5017, 0.3354, 0.597], ["N", 0.6722, 0.667, 0.599], ["N", 0.8328, 0.9978, 0.5982], ["N", 0.6728, 0.1734, 0.5975], ["N", 0.8326, 0.4972, 0.5978], ["N", 0.004, 0.8342, 0.5973], ["N", 0.0011, 0.3343, 0.5969], ["Ga", 0.1659, 0.6655, 0.5557], ["Ga", 0.3344, 0.0007, 0.5552], ["Ga", 0.1664, 0.1658, 0.5555], ["Ga", 0.3342, 0.5016, 0.5552], ["Ga", 0.4995, 0.8328, 0.556], ["Ga", 0.5007, 0.3337, 0.5551], ["Ga", 0.6678, 0.6668, 0.5559], ["Ga", 0.8333, 0.9996, 0.5556], ["Ga", 0.6677, 0.1682, 0.5553], ["Ga", 0.8331, 0.4992, 0.5555], ["Ga", 0.0004, 0.8334, 0.5552], ["Ga", 0.9996, 0.3338, 0.555], ["N", 0.0, 0.5, 0.5414], ["N", 0.1667, 0.8333, 0.5414], ["N", 0.0, 0.0, 0.5414], ["N", 0.1667, 0.3333, 0.5414], ["N", 0.3333, 0.6667, 0.5414], ["N", 0.3333, 0.1667, 0.5414], ["N", 0.5, 0.5, 0.5414], ["N", 0.6667, 0.8333, 0.5414], ["N", 0.5, 0.0, 0.5414], ["N", 0.6667, 0.3333, 0.5414], ["N", 0.8333, 0.6667, 0.5414], ["N", 0.8333, 0.1667, 0.5414], ["Ga", 0.0, 0.5, 0.4987], ["Ga", 0.1667, 0.8333, 0.4987], ["Ga", 0.0, 0.0, 0.4987], ["Ga", 0.1667, 0.3333, 0.4987], ["Ga", 0.3333, 0.6667, 0.4987], ["Ga", 0.3333, 0.1667, 0.4987], ["Ga", 0.5, 0.5, 0.4987], ["Ga", 0.6667, 0.8333, 0.4987], ["Ga", 0.5, 0.0, 0.4987], ["Ga", 0.6667, 0.3333, 0.4987], ["Ga", 0.8333, 0.6667, 0.4987], ["Ga", 0.8333, 0.1667, 0.4987], ["N", 0.1667, 0.6667, 0.4848], ["N", 0.3333, 1.0, 0.4848], ["N", 0.1667, 0.1667, 0.4848], ["N", 0.3333, 0.5, 0.4848], ["N", 0.5, 0.8333, 0.4848], ["N", 0.5, 0.3333, 0.4848], ["N", 0.6667, 0.6667, 0.4848], ["N", 0.8333, 1.0, 0.4848], ["N", 0.6667, 0.1667, 0.4848], ["N", 0.8333, 0.5, 0.4848], ["N", 0.0, 0.8333, 0.4848], ["N", 1.0, 0.3333, 0.4848], ["Ga", 0.1667, 0.6667, 0.4421], ["Ga", 0.3333, 1.0, 0.4421], ["Ga", 0.1667, 0.1667, 0.4421], ["Ga", 0.3333, 0.5, 0.4421], ["Ga", 0.5, 0.8333, 0.4421], ["Ga", 0.5, 0.3333, 0.4421], ["Ga", 0.6667, 0.6667, 0.4421], ["Ga", 0.8333, 1.0, 0.4421], ["Ga", 0.6667, 0.1667, 0.4421], ["Ga", 0.8333, 0.5, 0.4421], ["Ga", 0.0, 0.8333, 0.4421], ["Ga", 1.0, 0.3333, 0.4421], ["N", 0.0, 0.5, 0.4281], ["N", 0.1667, 0.8333, 0.4281], ["N", 0.0, 0.0, 0.4281], ["N", 0.1667, 0.3333, 0.4281], ["N", 0.3333, 0.6667, 0.4281], ["N", 0.3333, 0.1667, 0.4281], ["N", 0.5, 0.5, 0.4281], ["N", 0.6667, 0.8333, 0.4281], ["N", 0.5, 0.0, 0.4281], ["N", 0.6667, 0.3333, 0.4281], ["N", 0.8333, 0.6667, 0.4281], ["N", 0.8333, 0.1667, 0.4281], ["Ga", 0.0, 0.5, 0.3854], ["Ga", 0.1667, 0.8333, 0.3854], ["Ga", 0.0, 0.0, 0.3854], ["Ga", 0.1667, 0.3333, 0.3854], ["Ga", 0.3333, 0.6667, 0.3854], ["Ga", 0.3333, 0.1667, 0.3854], ["Ga", 0.5, 0.5, 0.3854], ["Ga", 0.6667, 0.8333, 0.3854], ["Ga", 0.5, 0.0, 0.3854], ["Ga", 0.6667, 0.3333, 0.3854], ["Ga", 0.8333, 0.6667, 0.3854], ["Ga", 0.8333, 0.1667, 0.3854], ["N", 0.1667, 0.6667, 0.3714], ["N", 0.3333, 1.0, 0.3714], ["N", 0.1667, 0.1667, 0.3714], ["N", 0.3333, 0.5, 0.3714], ["N", 0.5, 0.8333, 0.3714], ["N", 0.5, 0.3333, 0.3714], ["N", 0.6667, 0.6667, 0.3714], ["N", 0.8333, 1.0, 0.3714], ["N", 0.6667, 0.1667, 0.3714], ["N", 0.8333, 0.5, 0.3714], ["N", 0.0, 0.8333, 0.3714], ["N", 1.0, 0.3333, 0.3714], ["H", 0.3333, 1.0, 0.3492], ["H", 0.1667, 0.1667, 0.3492], ["H", 0.3333, 0.5, 0.3492], ["H", 0.5, 0.8333, 0.3492], ["H", 0.6667, 0.6667, 0.3492], ["H", 0.6667, 0.1667, 0.3492], ["H", 0.8333, 0.5, 0.3492], ["H", 0.0, 0.8333, 0.3492], ["H", 1.0, 0.3333, 0.3492], ["Ga", 0.9998, 0.4978, 0.0016], ["Ga", 0.1579, 0.8287, 0.0015], ["Ga", 0.9945, 0.9983, 0.9997], ["Ga", 0.1706, 0.3325, 0.0032], ["Ga", 0.3314, 0.6689, 0.0017], ["Ga", 0.3363, 0.1648, 0.9997], ["Ga", 0.5006, 0.5004, 0.002], ["Ga", 0.6666, 0.8423, 0.0001], ["Ga", 0.4983, 0.9989, 0.9975], ["Ga", 0.6655, 0.3321, 0.9995], ["Ga", 0.8247, 0.6637, 0.9991], ["Ga", 0.8339, 0.1668, 0.9996], ["N", 0.1635, 0.6662, 0.0154], ["N", 0.3296, 0.996, 0.0129], ["N", 0.1665, 0.1612, 0.0136], ["N", 0.334, 0.5031, 0.0149], ["N", 0.4983, 0.8353, 0.0144], ["N", 0.4989, 0.3312, 0.015], ["N", 0.6646, 0.6719, 0.0137], ["N", 0.8344, 0.0029, 0.0148], ["N", 0.6656, 0.1628, 0.0133], ["N", 0.8338, 0.5022, 0.0133], ["N", 0.9925, 0.8313, 0.014], ["N", 0.0005, 0.3316, 0.0148], ["Ga", 0.1664, 0.6667, 0.0573], ["Ga", 0.3336, 0.9997, 0.0561], ["Ga", 0.1667, 0.1648, 0.0565], ["Ga", 0.3339, 0.5011, 0.0573], ["Ga", 0.5002, 0.8345, 0.0565], ["Ga", 0.5, 0.3325, 0.0569], ["Ga", 0.6668, 0.6681, 0.0565], ["Ga", 0.8336, 0.0007, 0.0568], ["Ga", 0.6663, 0.1655, 0.0559], ["Ga", 0.8331, 0.5005, 0.0563], ["Ga", 0.9985, 0.833, 0.0565], ["Ga", 0.9993, 0.3326, 0.0571], ["N", 0.0, 0.5, 0.0706], ["N", 0.1667, 0.8333, 0.0706], ["N", 0.0, 0.0, 0.0706], ["N", 0.1667, 0.3333, 0.0706], ["N", 0.3333, 0.6667, 0.0706], ["N", 0.3333, 0.1667, 0.0706], ["N", 0.5, 0.5, 0.0706], ["N", 0.6667, 0.8333, 0.0706], ["N", 0.5, 0.0, 0.0706], ["N", 0.6667, 0.3333, 0.0706], ["N", 0.8333, 0.6667, 0.0706], ["N", 0.8333, 0.1667, 0.0706], ["Ga", 0.0, 0.5, 0.1133], ["Ga", 0.1667, 0.8333, 0.1133], ["Ga", 0.0, 0.0, 0.1133], ["Ga", 0.1667, 0.3333, 0.1133], ["Ga", 0.3333, 0.6667, 0.1133], ["Ga", 0.3333, 0.1667, 0.1133], ["Ga", 0.5, 0.5, 0.1133], ["Ga", 0.6667, 0.8333, 0.1133], ["Ga", 0.5, 0.0, 0.1133], ["Ga", 0.6667, 0.3333, 0.1133], ["Ga", 0.8333, 0.6667, 0.1133], ["Ga", 0.8333, 0.1667, 0.1133], ["N", 0.1667, 0.6667, 0.1273], ["N", 0.3333, 1.0, 0.1273], ["N", 0.1667, 0.1667, 0.1273], ["N", 0.3333, 0.5, 0.1273], ["N", 0.5, 0.8333, 0.1273], ["N", 0.5, 0.3333, 0.1273], ["N", 0.6667, 0.6667, 0.1273], ["N", 0.8333, 1.0, 0.1273], ["N", 0.6667, 0.1667, 0.1273], ["N", 0.8333, 0.5, 0.1273], ["N", 0.0, 0.8333, 0.1273], ["N", 1.0, 0.3333, 0.1273], ["Ga", 0.1667, 0.6667, 0.17], ["Ga", 0.3333, 1.0, 0.17], ["Ga", 0.1667, 0.1667, 0.17], ["Ga", 0.3333, 0.5, 0.17], ["Ga", 0.5, 0.8333, 0.17], ["Ga", 0.5, 0.3333, 0.17], ["Ga", 0.6667, 0.6667, 0.17], ["Ga", 0.8333, 1.0, 0.17], ["Ga", 0.6667, 0.1667, 0.17], ["Ga", 0.8333, 0.5, 0.17], ["Ga", 0.0, 0.8333, 0.17], ["Ga", 1.0, 0.3333, 0.17], ["N", 0.0, 0.5, 0.1839], ["N", 0.1667, 0.8333, 0.1839], ["N", 0.0, 0.0, 0.1839], ["N", 0.1667, 0.3333, 0.1839], ["N", 0.3333, 0.6667, 0.1839], ["N", 0.3333, 0.1667, 0.1839], ["N", 0.5, 0.5, 0.1839], ["N", 0.6667, 0.8333, 0.1839], ["N", 0.5, 0.0, 0.1839], ["N", 0.6667, 0.3333, 0.1839], ["N", 0.8333, 0.6667, 0.1839], ["N", 0.8333, 0.1667, 0.1839], ["Ga", 0.0, 0.5, 0.2266], ["Ga", 0.1667, 0.8333, 0.2266], ["Ga", 0.0, 0.0, 0.2266], ["Ga", 0.1667, 0.3333, 0.2266], ["Ga", 0.3333, 0.6667, 0.2266], ["Ga", 0.3333, 0.1667, 0.2266], ["Ga", 0.5, 0.5, 0.2266], ["Ga", 0.6667, 0.8333, 0.2266], ["Ga", 0.5, 0.0, 0.2266], ["Ga", 0.6667, 0.3333, 0.2266], ["Ga", 0.8333, 0.6667, 0.2266], ["Ga", 0.8333, 0.1667, 0.2266], ["N", 0.1667, 0.6667, 0.2406], ["N", 0.3333, 1.0, 0.2406], ["N", 0.1667, 0.1667, 0.2406], ["N", 0.3333, 0.5, 0.2406], ["N", 0.5, 0.8333, 0.2406], ["N", 0.5, 0.3333, 0.2406], ["N", 0.6667, 0.6667, 0.2406], ["N", 0.8333, 1.0, 0.2406], ["N", 0.6667, 0.1667, 0.2406], ["N", 0.8333, 0.5, 0.2406], ["N", 0.0, 0.8333, 0.2406], ["N", 1.0, 0.3333, 0.2406], ["H", 0.3333, 1.0, 0.2628], ["H", 0.1667, 0.1667, 0.2628], ["H", 0.3333, 0.5, 0.2628], ["H", 0.5, 0.8333, 0.2628], ["H", 0.6667, 0.6667, 0.2628], ["H", 0.6667, 0.1667, 0.2628], ["H", 0.8333, 0.5, 0.2628], ["H", 0.0, 0.8333, 0.2628], ["H", 1.0, 0.3333, 0.2628], ["O", 0.8115, 0.9101, 0.7721], ["Al", 0.293, 0.9406, 0.8336], ["O", 0.3419, 0.3625, 0.9112], ["O", 0.3523, 0.1785, 0.9581], ["Al", 0.3036, 0.842, 0.8885], ["O", 0.1848, 0.7809, 0.8573], ["Al", 0.8309, 0.0111, 0.9416], ["O", 0.11, 0.7898, 0.6973], ["O", 0.8759, 0.6347, 0.8641], ["Al", 0.9802, 0.2887, 0.7333], ["O", 0.8958, 0.1796, 0.9603], ["Al", 0.02, 0.6382, 0.8504], ["O", 0.4155, 0.5906, 0.7045], ["O", 0.0099, 0.3721, 0.8094], ["O", 0.7685, 0.9878, 0.699], ["O", 0.6622, 0.3753, 0.6536], ["Al", 0.0318, 0.0269, 0.837], ["O", 0.5715, 0.6995, 0.8036], ["O", 0.0972, 0.7785, 0.9621], ["Al", 0.006, 0.7358, 0.7864], ["O", 0.2766, 0.9672, 0.9122], ["Al", 0.1731, 0.2884, 0.8946], ["Zn", 0.5895, 0.109, 0.8767], ["O", 0.4766, 0.4815, 0.6507], ["O", 0.1881, 0.3361, 0.8577], ["Al", 0.0177, 0.4861, 0.7814], ["Al", 0.0034, 0.3213, 0.6657], ["Al", 0.5012, 0.508, 0.728], ["O", 0.4049, 0.8633, 0.6919], ["Al", 0.6387, 0.6142, 0.9356], ["O", 0.4123, 0.9827, 0.8634], ["O", 0.809, 0.4966, 0.7073], ["Al", 0.5577, 0.7371, 0.8915], ["Al", 0.3107, 0.7866, 0.7773], ["O", 0.9894, 0.7598, 0.7487], ["Al", 0.6947, 0.3544, 0.9251], ["O", 0.5938, 0.4258, 0.744], ["Al", 0.8308, 0.4937, 0.6696], ["O", 0.6672, 0.9062, 0.9622], ["O", 0.7939, 0.0052, 0.9058], ["O", 0.655, 0.3585, 0.8193], ["Al", 0.2677, 0.5569, 0.7345], ["O", 0.9089, 0.0856, 0.8293], ["O", 0.8458, 0.4542, 0.7707], ["O", 0.5392, 0.0457, 0.65], ["O", 0.4409, 0.11, 0.7077], ["Al", 0.129, 0.4369, 0.8379], ["O", 0.8936, 0.6572, 0.6506], ["O", 0.0959, 0.4409, 0.7528], ["Al", 0.1284, 0.7423, 0.7335], ["Al", 0.4949, 0.4329, 0.8891], ["Al", 0.3469, 0.3352, 0.9479], ["O", 0.4417, 0.3532, 0.7027], ["Zn", 0.1984, 0.2578, 0.7579], ["Zn", 0.8227, 0.2209, 0.8245], ["O", 0.2998, 0.5528, 0.8261], ["Zn", 0.3115, 0.4685, 0.6724], ["Al", 0.4558, 0.2382, 0.7345], ["Al", 0.4198, 0.0842, 0.9348], ["O", 0.3262, 0.7104, 0.9626], ["Al", 0.2302, 0.7391, 0.6797], ["O", 0.8574, 0.1707, 0.651], ["Al", 0.4763, 0.2907, 0.8227], ["O", 0.3697, 0.1128, 0.8136], ["O", 0.4446, 0.333, 0.8583], ["O", 0.8939, 0.9086, 0.8608], ["O", 0.0542, 0.4942, 0.9627], ["Al", 0.3712, 0.4491, 0.8426], ["O", 0.1875, 0.634, 0.7128], ["O", 0.2988, 0.1574, 0.756], ["O", 0.3644, 0.1857, 0.6506], ["O", 0.1534, 0.6592, 0.9103], ["O", 0.2964, 0.8848, 0.7475], ["O", 0.0025, 0.17, 0.7547], ["Al", 0.7355, 0.3821, 0.7395], ["O", 0.7784, 0.1304, 0.787], ["O", 0.618, 0.8524, 0.8608], ["O", 0.1253, 0.6682, 0.7722], ["O", 0.1503, 0.8843, 0.802], ["O", 0.524, 0.6855, 0.931], ["O", 0.4695, 0.9826, 0.9573], ["O", 0.3796, 0.8591, 0.8108], ["Al", 0.0232, 0.4844, 0.8992], ["O", 0.0447, 0.4966, 0.8616], ["Al", 0.9675, 0.8142, 0.945], ["O", 0.0829, 0.3673, 0.9114], ["O", 0.6637, 0.829, 0.653], ["Al", 0.7854, 0.5017, 0.8033], ["O", 0.7609, 0.1508, 0.8618], ["O", 0.4987, 0.4808, 0.9626], ["O", 0.3396, 0.444, 0.7485], ["O", 0.4426, 0.8254, 0.9052], ["O", 0.6203, 0.4622, 0.9156], ["O", 0.1895, 0.8523, 0.6504], ["O", 0.9705, 0.5921, 0.8136], ["Al", 0.8231, 0.9042, 0.6744], ["Zn", 0.3975, 0.5505, 0.7876], ["Al", 0.86, 0.7621, 0.8814], ["O", 0.8631, 0.4201, 0.914], ["O", 0.1576, 0.3517, 0.6483], ["Al", 0.9152, 0.078, 0.7879], ["O", 0.9987, 0.8361, 0.9081], ["O", 0.3672, 0.6813, 0.7617], ["O", 0.4714, 0.567, 0.8726], ["O", 0.9594, 0.4539, 0.654], ["Al", 0.1457, 0.9952, 0.8938], ["O", 0.9764, 0.951, 0.6516], ["O", 0.6492, 0.6813, 0.7418], ["Al", 0.7898, 0.0014, 0.8661], ["O", 0.5579, 0.1918, 0.9115], ["O", 0.8015, 0.6763, 0.9581], ["O", 0.8139, 0.6697, 0.7936], ["Zn", 0.6825, 0.0583, 0.6737], ["Zn", 0.8218, 0.6777, 0.7262], ["Zn", 0.4927, 0.7545, 0.678], ["O", 0.7127, 0.7175, 0.9021], ["Al", 0.6865, 0.1342, 0.7573], ["Al", 0.012, 0.8186, 0.6706], ["Al", 0.4903, 0.3437, 0.667], ["Al", 0.1617, 0.6684, 0.9476], ["Zn", 0.7056, 0.891, 0.7362], ["O", 0.8699, 0.8003, 0.6937], ["O", 0.5848, 0.2119, 0.7543], ["O", 0.5831, 0.9707, 0.7413], ["Zn", 0.5017, 0.7978, 0.8267], ["O", 0.061, 0.3247, 0.7001], ["O", 0.0887, 0.0817, 0.7996], ["O", 0.1921, 0.3308, 0.9627], ["O", 0.1665, 0.0139, 0.8555], ["O", 0.305, 0.6612, 0.6538], ["Zn", 0.3733, 0.0314, 0.6691], ["O", 0.4008, 0.3889, 0.8084], ["O", 0.8086, 0.26, 0.7314], ["O", 0.9526, 0.9589, 0.9594], ["Al", 0.7074, 0.735, 0.7808], ["Al", 0.4898, 0.8227, 0.9423], ["Al", 0.2313, 0.0599, 0.7884], ["O", 0.1111, 0.1218, 0.9063], ["Al", 0.4393, 0.9646, 0.724], ["Al", 0.0431, 0.3371, 0.9482], ["O", 0.6753, 0.3201, 0.9618]]}, "definitions": "The barrier for holes is the channel's valence edge less the insulator's, and that for electrons is the insulator's conduction edge less the channel's. By our own rule, the glass's valence edge passes over one filled level for every 20 anions, which in oxides usually puts it 0.2 to 0.7 eV under the highest, and with nitrogen can put it further. Its conduction edge passes over up to as many empty levels that are spread over fewer than ten atoms.", "run_times": ["r²SCAN and HSE06 on the channel's crystal (4 atoms): 11 s on 16 vCPUs (Intel Xeon).", "melt, quench and vibrations of the glass with PET-MAD, 6 runs (132 atoms): 2,350 to 3,470 s each on 4 vCPUs (AMD EPYC).", "r²SCAN relaxation of the glass in the DFT code, 6 runs (132 atoms): 108 to 522 s each on 16 vCPUs (AMD EPYC, Intel Xeon).", "levels of the glass in the DFT code, once with HSE06 and twice with dielectric-dependent PBE0, 6 runs (132 atoms): 245 to 534 s each on 16 vCPUs (AMD EPYC, Intel Xeon).", "melt and quench of the insulator on the channel with PET-MAD, 10 runs (309 atoms): 706 to 2,311 s each on 16 vCPUs (AMD EPYC, Intel Xeon).", "r²SCAN relaxation of the stack in the DFT code, 10 runs (399 atoms): 346 to 827 s each on 16 vCPUs (AMD EPYC, Intel Xeon)."]}